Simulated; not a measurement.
{"formula": "LaNp2O6", "space_group": "P-1", "property": "orbital make-up of the electronic states", "method": {"name": "r²SCAN+U (U = 1 eV on Np), with Löwdin's projections of the states", "program": "dft", "known_error": "We haven't tested it with a U on an f shell, and without a U another choice of orbitals often changes a share by 10 to 60% of itself, and typically moves a centre by 0.1 eV, or by 0.3 for an early metal's d and 0.7 for a metal's p."}, "notes": ["The DFT code projects the states on free atoms' orbitals, made orthogonal by Löwdin's method, and our own script averages over energy, so counts and shares are approximate.", "A shell's centre is the mean energy of the middle 80% of its filled states, over all its element's atoms, and its marks are the means around their 10% and 90% points. Its count includes its share of the bonds, so a formally empty shell has one too.", "What a shell has below the lowest energy that is counted, as in the 2s bands of N, O and F, is left out, so its count can be short.", "Energies are from the valence-band top, and states are counted down to −12 eV. A shell may have gaps between its marks, so its centre is a mean and needn't be a level. Weight in a distant band can pull a mark far out, and the centre too.", "The U lowers the filled states of the shell that it acts on and raises the empty ones, so these figures depend on its size.", "In reality the 5f states of Np are much changed by spin–orbit coupling and by correlation, which are left out, so their figures are only a rough guide.", "The shares of the highest filled and the lowest empty state are means over any states that are degenerate with them. Those within 0.3 eV can differ, since a flatter band nearby can outweigh that state.", "The rest of the states lies in shells that aren't named, such as most elements' outer s, or in no orbital, as between the atoms. Most metals' empty p shells aren't projected on, so their neighbours' counts and shares take in part of that weight.", "The d shells of La and Np are wide enough to take in part of the neighbours' states, so their weight in the filled states can be too high.", "The f shell of La is empty in the free atom, so its count is mixed in from other states, and its weight in the filled states depends much on the projection.", "The remaining notes are on the crystal's structure and ground state.", "The ground state's moments on neptunium are the spins alone, without the orbital moments that spin–orbit coupling brings. The real moments on neptunium, and their order, may be quite different, or they may vanish.", "With spin–orbit coupling a gap in r²SCAN+U is usually too narrow, so it needn't be nearer the real one than the gap without.", "r²SCAN+U can choose the wrong magnetic order, or give one to a crystal that really has none.", "With a U, an order of the f orbitals can distort a crystal far more than it really does."], "caution": "The crystal's structure or ground state is in some doubt; see the notes after the results.", "values": {"filled_shells": {"La 5d": {"electrons_per_atom": 1.1, "centre_eV": -3.53, "lower_mark_eV": -4.7, "upper_mark_eV": -2.2}, "La 4f": {"electrons_per_atom": 0.2, "centre_eV": -2.42, "lower_mark_eV": -3.8, "upper_mark_eV": -1.6}, "Np 6d": {"electrons_per_atom": 1.4, "centre_eV": -4.23, "lower_mark_eV": -5.2, "upper_mark_eV": -2.5}, "Np 5f": {"electrons_per_atom": 3.6, "centre_eV": -1.5, "lower_mark_eV": -3.6, "upper_mark_eV": -0.2}, "O 2p": {"electrons_per_atom": 4.6, "centre_eV": -3.13, "lower_mark_eV": -4.8, "upper_mark_eV": -1.7}}, "shares_within_0.3_eV_of_the_valence_band_top_percent": {"Np 5f": 79, "O 2p": 18, "Np 6d": 1, "the rest": 2}, "shares_within_0.3_eV_of_the_conduction_band_bottom_percent": {"Np 5f": 83, "O 2p": 13, "Np 6d": 1, "La 5d": 1, "the rest": 2}, "shares_of_the_highest_filled_state_percent": {"Np 5f": 70, "O 2p": 26, "Np 6d": 1, "La 4f": 1, "the rest": 2}, "shares_of_the_lowest_empty_state_percent": {"Np 5f": 83, "O 2p": 12, "Np 6d": 2, "La 5d": 1, "La 4f": 1, "the rest": 2}, "other_spins_edge_below_the_valence_band_top_eV": 1.43, "other_spins_edge_above_the_conduction_band_bottom_eV": 0.92, "top_and_bottom_have_opposite_spins": false}, "structure": {"cell": {"a": 3.938, "b": 6.823, "c": 9.266, "alpha": 90.26, "beta": 90.64, "gamma": 91.22}, "sites": [["La", "1a", 0, 0, 0], ["La", "1e", 0.5, 0.5, 0], ["Np", "2i", 0.0064, 0.3297, 0.6612], ["Np", "2i", 0.4928, 0.8363, 0.6635], ["O", "2i", 0.0148, 0.6637, 0.1138], ["O", "2i", 0.0153, 0.9999, 0.7272], ["O", "2i", 0.0248, 0.3329, 0.4322], ["O", "2i", 0.4719, 0.4983, 0.7202], ["O", "2i", 0.4776, 0.8333, 0.4132], ["O", "2i", 0.4963, 0.1723, 0.0985]], "relaxed_in": "r²SCAN+U (U = 1 eV on Np)", "starting_structure": "a calculated one from the Alexandria database"}, "ground_state": {"method": "r²SCAN+U", "program": "dft", "energy_above_hull_meV_per_atom": 11, "magnetic_order": "ferromagnetic", "kind_of_order_is_decided_in_this_method": false}, "notes_on_the_results": {"notes": ["The remaining notes are on the crystal's structure and ground state.", "The crystal's relaxation began in space group P-3m1 with 9 atoms in the primitive cell, and didn't keep that symmetry.", "The magnetic order is undecided, since an order that lay near or below parallel spins in rougher runs has no final run on this structure.", "The electrons with a U may settle in several states, and this is the lowest that a search found in this cell."]}, "run_times": {"this_property": ["r²SCAN+U single point with density of states (36 atoms, 96 k-points, 336-point k-mesh for the density of states, spin-polarised): 14 min on 16 vCPUs (Intel Xeon)."]}}